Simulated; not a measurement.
{"formula": "Ca3MgO4", "space_group": "Cmmm", "property": "point defect", "of": {"defect": "Li on Ca's site", "site": ["Ca", "2a", 0, 0, 0]}, "method": {"name": "HSE06 supercell at one k-point, with the atoms held where r²SCAN left them after a search in PBEsol, and corrected for its size", "program": "VASP 6.6.1, with our DFT code for the band gap and the permittivities, and pydefect 0.10.1 for the correction", "known_error": "Only two deep acceptors' levels were checked, which were 0.06 and 0.13 eV deeper than measured; it binds localised holes less deeply than our study in r²SCAN, by up to 2 eV in the widest gaps."}, "notes": ["Charges from +1 to −1 were calculated, in a supercell of 72 atoms whose images lie 9.9 Å apart. There, at one mean-value k-point, away from Γ, VASP relaxed eleven defect structures with PBEsol, and then, with r²SCAN, the best at each charge that the defect held. A relaxation stops, often at its first step in the second functional, once it is predicted to gain under 4 meV more in the first or 8 meV in the second, and that gain is counted. One that runs out of steps may have up to 50 meV left. The size correction (after Kumagai and Oba) uses a static permittivity of 16.3 to 19.0 by axis. Of two sites it is on the one that is lowest at a charge of −1, by 0.27 eV in PBEsol. Its other charges were started only there, and on another site its levels may differ.", "This Li has no valence electron left to give once the defect's charge is −1, so at +1 the further holes are on the host's atoms. Only the nearest neighbours are listed, so longer bonds may be left out.", "The remaining notes are on the crystal's structure and ground state.", "The gap in r²SCAN is typically 20 to 30% too narrow, by our tests."], "caution": "Some of these results are doubtful; see the notes after them.", "structure": {"cell": {"a": 6.602, "b": 9.329, "c": 3.302}, "sites": [["Ca", "2a", 0, 0, 0], ["Ca", "4f", 0.25, 0.25, 0.5], ["Mg", "2b", 0.5, 0, 0], ["O", "4h", 0.2641, 0, 0.5], ["O", "4i", 0, 0.2577, 0]], "relaxed_in": "r²SCAN", "starting_structure": "a calculated one from the Alexandria database"}, "values": {"host_band_gap_eV": 5.61, "stable_charges": null, "transition_levels": [{"charges": "+1/-1", "above_valence_band_eV": null, "below_conduction_band_eV": null}]}, "ground_state": {"method": "r²SCAN", "program": "our DFT code", "energy_above_hull_meV_per_atom": 85, "magnetic_order": "none"}, "notes_on_the_results": {"notes": ["VASP then ran HSE06 on three of the defect's structures and on the perfect cell, with the atoms held. Those are the states that were stable in r²SCAN or might become so, and the hybrid hasn't tested any other charge. The valence-band top is the perfect cell's highest level, moved by r²SCAN's step from its k-point to the true top, and the gap of 5.6 eV is HSE06's by our DFT code.", "As the Fermi level rises through the gap, the defect's charge seems to go from +1 to −1. (+1/−1) isn't settled: at a charge of 0, the study in r²SCAN, with self-interaction taken out, traps its hole, and the hybrid binds it less than that study does, and by under 0.6 eV if at all, on a structure from that study. Whatever that state's energy, the charges +1 and −1 cross 0.64 eV above the valence-band top and 4.97 eV below the conduction-band bottom, so the acceptor level is at least that deep. The charge of +1 may not be stable at all, since the state at a charge of 0 may lie lower.", "Counting from the valence-band top, the study from r²SCAN's energies, in the same gap, has (+1/0) unsettled at 0.28 eV; (0/−1) at 0.78 eV. That study's energy at a charge of 0 isn't plain r²SCAN's, whose self-interaction tends to spread a carrier. The trapped hole's energy is taken from its orbital, as calculated in the same structure without that carrier.", "At a charge of −1, it has 4 O at 2.18 to 2.54 Å, where Ca had 6 O at 2.40 Å (of which 2 O are now 2.76 Å away), and lies 0.3 Å off the site. At a charge of +1, it has 5 O at 2.04 to 2.55 Å, where Ca had 6 O at 2.40 Å (of which 1 O is now 2.69 Å away), and lies 0.4 Å off the site, and 2 O atoms have moved 0.9 Å towards the defect's site, and two O have formed a bond of 1.54 Å.", "At a charge of +1, HSE06 leaves a force of 0.7 eV/Å, net of any in the perfect cell, on an atom, so that state might gain up to some tenths of an eV by relaxing. With self-interaction taken out, the study in r²SCAN traps a hole 0.78 eV from the valence-band top, at a charge of 0. Methods can differ by half an eV or more on such a carrier, even on one structure.", "These further numbers aren't settled. A state at a charge of 0 isn't counted, since a carrier is bound less than in r²SCAN with its self-interaction taken out. If it is counted, then by HSE06's own states, at +1, 0 and −1, the metastable (0/−1) lies 0.30 eV above the valence-band top. The energy of so spread a hole depends on the cell. At its one k-point, the perfect crystal's highest filled level lies 0.10 eV below the valence-band top, and the hole gains up to 0.14 eV by exchange with itself.", "HSE06 often makes so wide a gap too narrow, by a few tenths of an eV or, in the widest, by over 2 eV, so levels may lie further from one edge or both than is given, and one just inside the true gap may be missed."]}, "run_times": {"this_property": ["Our DFT code, r²SCAN single point (8 atoms, 96 k-points): 4 s on 4 vCPUs (AMD EPYC).", "Our DFT code, HSE06 single point with band energies (8 atoms, 54 k-points, bands at 1 k-point): 13 s on 16 vCPUs (AMD EPYC).", "Our DFT code, r²SCAN single point with band energies (8 atoms, 225 k-points, bands at 4 k-points): 6 s on 4 vCPUs (AMD EPYC).", "Our DFT code, r²SCAN DFPT Γ-point phonons, permittivity and Born charges with their ground state (8 atoms, 96 k-points, further k-points of its own for the field's response): 14 s on 16 vCPUs (AMD EPYC).", "pydefect, finite-size charge corrections, 18 runs: 2 to 4 s each on 4 vCPUs, summing to 49 s.", "Its runs, timed or not, include those on the perfect crystal, and the semilocal search for the defect's structures."]}}